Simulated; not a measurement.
{"formula": "La3YN4", "space_group": "P2/c", "property": "spin–orbit splittings at the band edges", "method": {"name": "r²SCAN with spin–orbit coupling", "program": "dft", "known_error": "In our tests on 11 semiconductors with no atom heavier than tellurium, r²SCAN's split-off energies were typically 5% under the measured ones (in Carrier and Wei, arXiv:cond-mat/0403409), while its gaps are usually too narrow, and its spin splittings have had only one test against measurement (Sakano et al., arXiv:1205.3005)."}, "notes": ["The bands, and so the gap, were made self-consistent with spin–orbit coupling, with no atom moved.", "The crystal has an inversion, which with time reversal keeps every level twofold, so no band's spins are split."], "caution": "Some of these results are doubtful; see the notes after them.", "values": {"r²SCAN_gap_without_the_coupling_eV": 0.39, "r²SCAN_gap_with_the_coupling_eV": 0.3, "valence_top_at": "Γ", "conduction_bottom_at": "Γ", "valence_spin_splitting_meV": 0, "valence_spin_splitting_coefficient_α_eV_Å": 0, "conduction_spin_splitting_meV": 0, "conduction_spin_splitting_coefficient_α_eV_Å": 0}, "structure": {"cell": {"a": 6.376, "b": 7.37, "c": 6.369, "beta": 109.49}, "sites": [["La", "2e", 0, 0.1224, 0.25], ["La", "2e", 0, 0.6303, 0.25], ["La", "2f", 0.5, 0.3702, 0.25], ["Y", "2f", 0.5, 0.8762, 0.25], ["N", "4g", 0.2528, 0.361, 0.5099], ["N", "4g", 0.263, 0.1232, 0.9961]], "relaxed_in": "r²SCAN", "starting_structure": "a calculated one from the Alexandria database"}, "ground_state": {"method": "r²SCAN", "program": "dft", "energy_above_hull_meV_per_atom": 44, "magnetic_order": "none"}, "notes_on_the_results": {"notes": ["Without the coupling, the valence edge at Γ has three levels within 65 meV. With it, the second pair of levels there lies 46 meV lower than the first, and the third 333 meV lower. The closest fit to one threefold level has a split-off energy of 307 meV. That doesn't count as a value, since without the coupling another level lies only 272 meV beyond them, and may be among those pairs.", "Without the coupling, the conduction edge isn't a threefold level that lies clear of the other bands, so it gets no split-off energy.", "The remaining notes are on the crystal's structure and ground state.", "In r²SCAN, a gap as narrow as this crystal's is often half the real one, or less."]}, "run_times": {"this_property": ["r²SCAN+SOC single point with band energies (16 atoms, 60 k-points, with a search for the band edges over many further k-points): 28 s on 16 vCPUs (AMD EPYC)."]}}